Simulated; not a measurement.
{"formula": "Ba5RhAu2", "space_group": "C2/c", "property": "Mössbauer parameters", "of": {"nucleus": "197Au"}, "method": {"name": "r²SCAN", "program": "dft", "known_error": "Those of linear gold(I) were 11 to 38% too small, and those of square-planar gold(III) up to 1.9 mm/s off, most of all where the measured one is near zero."}, "notes": ["Spin–orbit coupling is left out, which can move the gradients at and beside Au. In our tests it moved some heavy elements' by next to nothing, and Bi's in Bi₂Se₃ by over half.", "Where the asymmetry is near 1, the signs and Vzz's axis say little.", "The line was fitted to shifts from −1.47 to +2.45 mm/s, so one outside that range may be further off."], "structure": {"cell": {"a": 19.096, "b": 7.762, "c": 8.559, "beta": 97.09}, "sites": [["Ba", "4e", 0, 0.0723, 0.25], ["Ba", "8f", 0.1006, 0.3904, 0.9197], ["Ba", "8f", 0.213, 0.068, 0.304], ["Rh", "4c", 0.25, 0.25, 0], ["Au", "8f", 0.0974, 0.2082, 0.5699]], "relaxed_in": "r²SCAN", "starting_structure": "a calculated one from the Alexandria database"}, "values": {"sites": {"Au": {"isomer_shift_mm_per_s": null, "quadrupole_splitting_mm_per_s": -1.13, "Vzz_1e21_V_per_m2": -9.53, "asymmetry": 0.85, "Vzz_axis": "at 69° to its shortest bond (to Ba)"}}}, "ground_state": {"method": "r²SCAN", "program": "dft", "energy_above_hull_meV_per_atom": 28, "magnetic_order": "none"}, "notes_on_the_results": {"notes": ["The parameters are for atoms at rest. Velocities are for the γ ray of 77.3 keV. The splitting has the sign of eQVzz, for the ground level's tabulated quadrupole moment Q of +547 mb (Stone, IAEA, INDC(NDS)-0833, 2021).", "At Au the isomer shift comes out as +7.51 mm/s.", "By Löwdin's projections in the DFT code, Au's d orbitals hold 9.72 electrons, and dxy + dx²−y² − (dxz + dyz)/2 − dz² is −0.02, with z along the axis of Vzz. These counts move charge from anions to cations, so they compare only between sites with like neighbours, and to about 0.03 electron. A positive imbalance makes Vzz more positive, but uneven p orbitals, which aren't counted, often outweigh it.", "The isomer shift is against a source in Pt, from the density at the nucleus by a straight line that is fitted to the measured shifts of 12 sites. It misses those by nearly a fifth of their range, so the shift isn't given as a value.", "The remaining notes are on the crystal's structure and ground state.", "The crystal lies 28 meV per atom above another structure of this formula, one built by analogy with a form of La₅RhAu₂, in space group Pbam."]}, "run_times": {"this_property": ["r²SCAN single point with electric field gradients (16 atoms, 360 k-points): 55 s on 16 vCPUs (Intel Xeon).", "r²SCAN single point with electric field gradients on a coarser k-mesh as a check (16 atoms, 162 k-points): 2.5 min on 4 vCPUs (Intel Xeon).", "r²SCAN single point (16 atoms, 162 k-points): 41 s on 16 vCPUs (Intel Xeon).", "Together these used 36 vCPU-minutes."]}}